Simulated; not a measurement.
{"formula": "V4C3", "space_group": "R-3m", "property": "plasma frequency and Fermi velocity", "method": {"name": "r²SCAN", "program": "The DFT code and BoltzTraP2 26.3.1", "known_error": "In our tests on 28 metals, its plasma frequencies missed the measured ones by 13% in the median and were mostly too high, most of all in the magnets Fe and FeSn, at 1.7 and 2.6 times the measured."}, "notes": ["BoltzTraP2 interpolated the bands from 765 irreducible k-points. The sums over the Fermi surface are at 300 K, without spin–orbit coupling. The plasma frequency is Drude's, unscreened. All electrons are taken to have one mean free path λ, which isn't calculated. Correlations that make electrons heavier are left out."], "structure": {"cell": {"a": 2.908, "c": 27.858}, "sites": [["V", "6c", 0, 0, 0.1264], ["V", "6c", 0, 0, 0.2892], ["C", "3a", 0, 0, 0], ["C", "6c", 0, 0, 0.4214]], "relaxed_in": "r²SCAN", "starting_structure": "a calculated one from the Open Quantum Materials Database"}, "values": {"plasma_frequency_eV": 3.2, "rms_fermi_velocity_1e5_m_per_s": 3.07, "resistivity_times_mean_free_path_1e-16_ohm_m2": 15.6, "lowest_plasma_frequency_eV": 2.33, "highest_plasma_frequency_eV": 3.56, "resistivity_times_mean_free_path_along_best_axis_1e-16_ohm_m2": 13.1, "resistivity_times_mean_free_path_along_worst_axis_1e-16_ohm_m2": 25.4}, "ground_state": {"method": "r²SCAN", "program": "dft", "energy_above_hull_meV_per_atom": 60, "magnetic_order": "none"}, "notes_on_the_results": {"notes": ["The plasma frequency is 3.56 eV in the ab plane and 2.33 along c, with a root mean square of 3.20. On their own k-mesh, these sums have 0.41 states per eV and atom at the Fermi level.", "The resistivity times λ is 13.1 × 10⁻¹⁶ Ω m² in the ab plane and 25.4 along c, with a harmonic mean of 15.6."]}, "run_times": {"this_property": ["r²SCAN single point with band energies, 4 runs (7 atoms, 784 k-points): from 10 s (bands at 111 k-points) to 18 s (bands at 338 k-points) on 4 vCPUs (AMD EPYC), summing to 53 s.", "r²SCAN single point with band energies (7 atoms, 784 k-points, bands at 765 k-points): 11 s on 16 vCPUs (AMD EPYC).", "BoltzTraP2, band interpolation and Boltzmann transport, 3 runs (7 atoms, 5 bands): from 4 s (111 irreducible k-points) to 6 s (765 irreducible k-points) on 4 vCPUs (Intel Xeon), summing to 15 s.", "Together these used 7.5 vCPU-minutes."]}}